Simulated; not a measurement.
{"formula": "HgSb2I6", "space_group": "P-31m", "property": "electric field gradients and quadrupole couplings", "method": {"name": "r²SCAN+rVV10", "program": "dft", "known_error": "These runs use's own PAW data, which differ from the ground state's."}, "notes": ["The gradients are for atoms at rest. Vzz is the tensor's principal value of largest size. A coupling is the size of eQVzz/h, for the isotope's tabulated quadrupole moment Q (Stone, IAEA, INDC(NDS)-0833, 2021).", "Spin–orbit coupling is left out, which can move the gradients at and beside Hg, Sb and I. In our tests it moved some heavy elements' by next to nothing, and Bi's in Bi₂Se₃ by over half.", "We haven't compared a gradient at Hg with measurement, so the known error doesn't cover it.", "The remaining notes are on the crystal's structure and ground state.", "With spin–orbit coupling a gap in r²SCAN+rVV10 is usually too narrow, so it needn't be nearer the real one than the gap without."], "caution": "The crystal's structure or ground state is in some doubt; see the notes after the results.", "structure": {"cell": {"a": 7.478, "c": 8.438}, "sites": [["Hg", "1a", 0, 0, 0], ["Sb", "2d", "1/3", "2/3", 0.5], ["I", "6k", 0.3451, 0, 0.2875]], "relaxed_in": "r²SCAN+rVV10", "starting_structure": "a calculated one from the Alexandria database"}, "values": {"sites": {"Hg": {"Vzz_1e21_V_per_m2": -3.71, "asymmetry": 0.01, "Vzz_axis": "along c", "isotope": "201Hg", "quadrupole_coupling_size_MHz": 34.7, "highest_NQR_line_MHz": 17.3}, "Sb": {"Vzz_1e21_V_per_m2": 0.63, "asymmetry": 0.04, "isotope": "121Sb", "quadrupole_coupling_size_MHz": 8.32, "highest_NQR_line_MHz": 2.5}, "I": {"Vzz_1e21_V_per_m2": -44.7, "asymmetry": 0.14, "isotope": "127I", "quadrupole_coupling_size_MHz": 743, "highest_NQR_line_MHz": 222}}}, "ground_state": {"method": "r²SCAN+rVV10", "program": "dft", "energy_above_hull_meV_per_atom": 94, "magnetic_order": "none"}, "notes_on_the_results": {"notes": ["The remaining notes are on the crystal's structure and ground state.", "The crystal's relaxation began in space group C2/m with 9 atoms in the primitive cell, and ended within 0.03 Å of the higher symmetry of space group P-31m.", "The crystal's strongest bonds, judged by their lengths, formed layers before its relaxation, and now form a three-dimensional network.", "At its size, the gap in r²SCAN+rVV10 is typically 20 to 40% too narrow, by our tests, and can be under half the real one."]}, "run_times": {"this_property": ["r²SCAN+rVV10 single point with electric field gradients (9 atoms, 90 k-points): 22 s on 4 vCPUs (Intel Xeon)."]}}